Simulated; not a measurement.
{"formula": "Sr2Ti2SbAsOF2", "space_group": "I4mm", "property": "Bader charges", "method": {"name": "r²SCAN, with Bader's analysis of the density", "program": "our DFT code", "known_error": "In our tests on over 100 crystals, our DFT code's and VASP's mean charges of an element differed by 0.01 e in the median, and by about 0.3 e at most, in perchlorates, where our DFT code's match a calculation with all the electrons."}, "notes": ["A Bader charge is not an oxidation state: in a salt it's usually smaller, and in an alloy it also counts how the atoms share the space.", "Our own script averages the atoms' charges, and gives any maximum of the density on a bond between two like atoms of a non-metal or metalloid to those atoms.", "The values leave out spin–orbit coupling.", "The remaining notes are on the crystal's structure and ground state.", "r²SCAN can choose the wrong magnetic order, or give one to a crystal that really has none."], "caution": "The crystal's structure or ground state is in some doubt; see the notes after the results.", "structure": {"cell": {"a": 4.087, "c": 20.195}, "sites": [["Sr", "2a", 0, 0, 0], ["Sr", "2a", 0, 0, 0.3612], ["Ti", "4b", 0, 0.5, 0.1655], ["Sb", "2a", 0, 0, 0.766], ["As", "2a", 0, 0, 0.5784], ["O", "2a", 0, 0, 0.1615], ["F", "4b", 0, 0.5, 0.4287]], "relaxed_in": "r²SCAN", "starting_structure": "a calculated one from the Open Quantum Materials Database"}, "values": {"mean_charges_e": {"Sr": 1.6, "Ti": 1.5, "Sb": -1.46, "As": -1.61, "O": -1.4, "F": -0.87}, "mean_basin_volumes_Å3": {"Sr": 17.5, "Ti": 10.4, "Sb": 39.9, "As": 31.8, "O": 12.6, "F": 14.2}}, "ground_state": {"method": "r²SCAN", "program": "our DFT code", "energy_above_hull_meV_per_atom": 0, "magnetic_order": "antiferromagnetic"}, "notes_on_the_results": {"notes": ["The remaining notes are on the crystal's structure and ground state.", "In its magnetic order, a distortion shifts atoms by up to 0.03 Å, which is averaged out in the structure that is given.", "The ground state's band edges weren't searched for again with spin–orbit coupling, so its gap with that may be too wide.", "Without a U, the gap in r²SCAN of a compound with moments on an open d shell can be several times too narrow."]}, "run_times": {"this_property": ["Our DFT code, r²SCAN single point with Bader charges (36 atoms, 98 k-points, spin-polarised): 2.8 min on 16 vCPUs (AMD EPYC)."]}}